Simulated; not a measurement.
{"formula": "RhPtAl", "space_group": "Pnma", "property": "electric field gradients and quadrupole couplings", "method": {"name": "r²SCAN", "program": "dft", "known_error": "These runs use the DFT code's usual PAW data, as the ground state did."}, "notes": ["The gradients are for atoms at rest. Vzz is the tensor's principal value of largest size. A coupling is the size of eQVzz/h, for the isotope's tabulated quadrupole moment Q (Stone, IAEA, INDC(NDS)-0833, 2021).", "Spin–orbit coupling is left out, which can move the gradients at and beside Pt. In our tests it moved some heavy elements' by next to nothing, and Bi's in Bi₂Se₃ by over half.", "We haven't compared a gradient at Pt with measurement, so the known error doesn't cover it.", "The gradients are those of the magnetic state, whose order, uneven filling of the orbitals or slight distortion can give a site a gradient or an asymmetry that the structure's symmetry forbids. Where it makes a site's atoms differ, the largest is given. An NQR line leaves out the hyperfine field of that order, which would split it."], "caution": "Some of these results are doubtful; see the notes after them.", "structure": {"cell": {"a": 5.332, "b": 4.051, "c": 7.79}, "sites": [["Rh", "4c", 0.0407, 0.25, 0.2185], ["Pt", "4c", 0.1691, 0.25, 0.5675], ["Al", "4c", 0.1837, 0.25, 0.8974]], "relaxed_in": "r²SCAN", "starting_structure": "a guess, made by putting other elements into another crystal's structure, and relaxing or resizing it with learned potentials"}, "values": {"sites": {"Rh": {"Vzz_1e21_V_per_m2": -3.14, "asymmetry": 0.48}, "Pt": {"Vzz_1e21_V_per_m2": 7.77, "asymmetry": 0.55, "Vzz_axis": "towards a neighbouring Al"}, "Al": {"Vzz_1e21_V_per_m2": 1.85, "asymmetry": 0.19, "isotope": "27Al", "quadrupole_coupling_size_MHz": 6.55, "highest_NQR_line_MHz": 1.95}}}, "ground_state": {"method": "r²SCAN", "program": "dft", "energy_above_hull_meV_per_atom": 9, "magnetic_order": "ferromagnetic"}, "notes_on_the_results": {"notes": ["By Löwdin's projections in the DFT code, Pt's d orbitals hold 9.01 electrons, and dxy + dx²−y² − (dxz + dyz)/2 − dz² is +0.01, with z along the axis of Vzz. These counts move charge from anions to cations, so they compare only between sites with like neighbours, and to about 0.03 electron. A positive imbalance makes Vzz more positive, but uneven p orbitals, which aren't counted, often outweigh it.", "The gradient at Pt is what is left of large parts that cancel.", "At Rh and Al, a coarser mesh of k-points may change the gradient by up to a quarter, or by 0.04 × 10²¹ V/m² where it is small.", "The remaining notes are on the crystal's structure and ground state.", "DFT often gives a metal weak moments that the real one lacks, so this one's may not be real.", "Spin–orbit coupling takes the ground state's largest spin moment from 0.22 to 0.15 μB."]}, "run_times": {"this_property": ["r²SCAN single point with electric field gradients (12 atoms, 1,120 k-points, spin-polarised): 43 s on 16 vCPUs (Intel Xeon).", "r²SCAN single point with electric field gradients on a coarser k-mesh as a check (12 atoms, 540 k-points, spin-polarised): 4.3 min on 4 vCPUs (Intel Xeon).", "r²SCAN single point (12 atoms, 540 k-points, spin-polarised): 37 s on 16 vCPUs (AMD EPYC).", "Together these used 38 vCPU-minutes."]}}